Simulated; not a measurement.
{"fragment": "cyclo[CCHCHCHCH]", "formula": "C5H4", "face": "Cu(111)", "about": "Part of a network of reactions for the thermal atomic layer deposition of Cu on itself. The slab was cut from the crystal at rev-vdW-DF2's lattice (a = 3.608 Å), and is 6.2 Å thick, with its lowest 50% of atoms held. In rev-vdW-DF2's tests of this slab with Cl, CO and an adatom, a finer k-mesh than the energies' moved an energy of adsorption by up to 0.02 eV (1.4%), a wider cell (where the site was the same) by 0.03 eV (2.2%), and more held layers by 0.04 eV (3.0%), where the percentages are of those energies' mean size.", "method": "Plane-wave PAW DFT. rev-vdW-DF2 made the structures and vibrations, from starts that learned potentials proposed, and r²SCAN+rVV10, optB88-vdW and RPBE are single points on those structures. optB88-vdW is close kin to rev-vdW-DF2, so their agreement shows little, and RPBE has no dispersion, so it binds large fragments too weakly. A star marks what is adsorbed. Each fragment is alone in its cell on a clean face, where a film that grows is crowded and rough. Energies are electronic, with no zero-point energy unless they say so. The slab is Cu64, with its lowest 32 atoms held, in a cell of 0.90 nm² by 22.5 Å, with a dipole correction. Its k-mesh is 2×2 shifted for structures and 4×4 shifted for energies, which are extrapolated from a Gaussian smearing of 0.2 eV. Each energy had a search for lower electronic states. rev-vdW-DF2's also tested for a magnet, and the other methods have spin only where it found one. Free molecules and solids were relaxed in rev-vdW-DF2 too, in cells and meshes of their own, and each method has one cutoff for them and the slab. Atoms count as bonded within 1.22 times the sum of their covalent radii plus 0.1 Å, and hollows of different stacking aren't told apart. Wavenumbers are with the slab held still, so by the reduced mass the stretch of a bond to one of its atoms is too low, by up to about half where that atom is much the lighter.", "search": "The learned potential PET-MAD relaxed 112 starts, which were made by docking it at random sites. It then tried 96 changes to the lowest. Another learned potential relaxed 144 more starts. DFT relaxed 5 of the proposed structures.", "known_errors": ["Against 9 binding energies of H, O and small molecules on Ru, Rh and Ir, derived from measurements, the mean absolute error was 0.33 eV (29% of the mean size) in rev-vdW-DF2, 0.49 (43%) in r²SCAN+rVV10, 0.33 (29%) in optB88-vdW and 0.29 (25%) in RPBE. In rev-vdW-DF2, all of them were too strong. RPBE's error is mostly that of NH₃ and two alkanes, which it binds too weakly or not at all. In rev-vdW-DF2, 7 differences between them of over 0.2 eV (0.61 on average) were 25% off, and 100% had the right sign. So rev-vdW-DF2 missed our pass mark (0.2 eV and 25%, with differences under 50% off and 85% right in sign). Trends between faces are barely tested. No measured case had a halogen, a precursor or a large ligand, or was on Mo or a compound.", "A random 75 early fragments were searched again, about three times as hard and from another seed. In rev-vdW-DF2 that found a state over 0.1 eV lower (3% of a mean formation energy) in 6 of them, by at most 0.8 eV. The larger ones among them had had about 50 to 65 starts on PET-MAD, where later ones have 112."], "first_starts_that_became_something_else_on_PET-MAD": {"[CH]1[C]2[CH]3[CH][CH]123*": 1}, "formation_energy_eV": {"reaction": "5 CH4(g) → cyclo[CCHCHCHCH]* + 8 H2(g)", "rev-vdW-DF2": 6.57, "r²SCAN+rVV10": 7.01, "optB88-vdW": 6.57, "RPBE": 8.24, "range": "1.67 eV, 24% of their mean size (0.44 eV without RPBE)", "signs": "agree"}, "in_rev-vdW-DF2": {"bonded": "C to 2 Cu; C to 1 Cu (×2)", "bonds_to_the_slab_Å": {"C1–Cu(s)": [1.98, 2.34], "C2–Cu(s)": [2.07], "C8–Cu(s)": [2.08]}, "own_bonds_Å": {"C1–C2": 1.46, "C2–H3": 1.09, "C2–C4": 1.45, "C4–H5": 1.09, "C4–C6": 1.41, "C6–H7": 1.09, "C1–C8": 1.45, "C6–C8": 1.44, "C8–H9": 1.09}, "bader_charge_e": -0.6, "bader_charges_e": {"C1": -0.29, "C2": -0.15, "H3": 0.05, "C4": -0.11, "H5": 0.05, "C6": -0.09, "H7": 0.05, "C8": -0.15, "H9": 0.05}, "work_function_eV": {"clean": 5.02, "with_it": 4.62}, "d_band_centre_of_the_bonded_atoms_when_clean_eV": -2.44, "largest_move_of_a_slab_atom_Å": 0.31, "wavenumbers_cm-1": "46 118 128 164 268 337 584 603 677 737 740 797 799 834 974 982 1022 1062 1104 1231 1259 1326 1381 3058 3061 3102 3118", "structure_Å": "C1 0.00 0.00 1.72; C2 1.34 -0.50 2.00; H3 1.57 -1.54 2.25; C4 2.20 0.60 2.38; H5 3.20 0.51 2.80; C6 1.42 1.77 2.40; H7 1.73 2.74 2.79; C8 0.07 1.42 2.03; H9 -0.80 2.04 2.25; Cu(s) 0.07 1.54 -0.05; Cu(s) -1.17 -0.76 0.31; Cu(s) 1.44 -0.79 -0.05"}, "run_times": ["a search for a fragment's poses with the learned potential PET-MAD (73 atoms): 1,063 s on 16 vCPUs (Intel Xeon).", "relaxations with a learned potential, and not DFT (73 atoms): 38 s on one shared H100.", "rev-vdW-DF2 relaxation of a slab, 6 runs (64 to 73 atoms): 33 to 336 s each on 16 vCPUs (AMD EPYC, Intel Xeon).", "rev-vdW-DF2 single point on a slab, with a search for lower electronic states, 3 runs (64 to 73 atoms): 61 to 339 s each on 16 vCPUs (AMD EPYC, Intel Xeon).", "r²SCAN+rVV10 single point on a slab, with a search for lower electronic states, 2 runs (64 to 73 atoms): 156 to 246 s each on 16 vCPUs (AMD EPYC).", "optB88-vdW single point on a slab, with a search for lower electronic states, 2 runs (64 to 73 atoms): 51 to 266 s each on 16 vCPUs (AMD EPYC, Intel Xeon).", "RPBE single point on a slab, with a search for lower electronic states, 2 runs (64 to 73 atoms): 42 to 56 s each on 16 vCPUs (AMD EPYC).", "rev-vdW-DF2 force constants of an adsorbate by finite differences in the DFT code, 2 runs (73 atoms): 456 to 1,006 s each on 16 vCPUs (Intel Xeon)."]}